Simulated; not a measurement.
{"formula": "GaAlAs2", "space_group": "I-42d", "property": "point defect", "of": {"defect": "Si on Ga's site"}, "method": {"name": "r²SCAN supercell at one k-point, searched from several starting structures in PBEsol, corrected for its size, and set against HSE06's band edges", "program": "VASP 6.6.1, with our DFT code for the band edges and the permittivity, and pydefect 0.10.1 for the correction"}, "notes": ["Charges from +1 to −1 were calculated, in a supercell of 48 atoms whose images lie 10.6 Å apart. There, at one mean-value k-point, away from Γ, VASP relaxed eleven defect structures with PBEsol, and then, with r²SCAN, the best at each charge that the defect held. A relaxation stops, often at its first step in the second functional, once it is predicted to gain under 4 meV more in the first or 8 meV in the second, and that gain is counted. One that runs out of steps may have up to 50 meV left. The size correction (after Kumagai and Oba) uses a static permittivity of 11.7.", "Only the nearest neighbours are listed, so longer bonds may be left out.", "The remaining notes are on the crystal's structure and ground state.", "The gap in r²SCAN is typically 20 to 30% too narrow, by our tests."], "caution": "Some of these results are doubtful; see the notes after them.", "values": {"host_band_gap_eV": 2.08, "stable_charges": [1, -1], "further_charges_may_be_stable": true, "transition_levels": [{"charges": "+1/-1", "above_valence_band_eV": 1.92, "below_conduction_band_eV": 0.16}], "formation_energy_with_fermi_level_at_valence_band_top_eV": {"+1": -0.53, "0": 1.4, "-1": 3.3}, "formation_energy_with_fermi_level_in_mid_gap_eV": 0.51, "growth_for_these_energies": {"favours_the_defect": "most", "chemical_potentials_from_elements_at_0_K_eV": {"Si": 0.0, "Ga": -0.66}, "in_equilibrium_with": ["solid GaAs from the Materials Project", "solid SiAs (structure by analogy)"]}, "capture_of_a_carrier": {"charge_before": -1, "captures": "hole", "zero_phonon_line_eV": 1.9, "relaxation_energy_eV": 1.24, "mean_phonon_energy_meV": 17, "huang_rhys_factor": 73.8, "classical_barrier_to_nonradiative_capture_eV": 0.09, "emission_peak_if_radiative_eV": 0.66, "emission_width_at_300_K_eV": 0.61}}, "structure": {"cell": {"a": 5.672, "c": 11.349}, "sites": [["Ga", "4a", 0, 0, 0], ["Al", "4b", 0, 0, 0.5], ["As", "8d", 0.2501, 0.25, 0.125]], "relaxed_in": "r²SCAN", "starting_structure": "a calculated one from the Alexandria database"}, "ground_state": {"method": "r²SCAN", "program": "our DFT code", "energy_above_hull_meV_per_atom": 4, "magnetic_order": "none"}, "notes_on_the_results": {"notes": ["Aligned by the mean electrostatic potential, HSE06's valence-band top lies 0.20 eV below r²SCAN's, and its conduction-band bottom 0.09 eV above r²SCAN's, whose gap is 1.79 eV with the supercell's settings. Unless it is said below, a deep level stays put while those edges move, so its depth changes by that edge's shift.", "The level (+1/−1) takes more than one electron at once, but there the charge 0 lies 0.02 eV higher, so near that a negative U isn't shown.", "At a charge of +1, it has 4 As at 2.39 Å, where Ga had 4 As at 2.46 Å. At a charge of −1, it has 3 As at 2.41 Å and 1 Al at 2.89 Å, where Ga had 4 As at 2.46 Å (of which 1 As is now 3.66 Å away), and lies 1.4 Å off the site.", "These energies put the crystal 4 meV per atom above its competing phases of other formulas, which is within the functional's error, so it is taken as level with them, which narrows the chemical potentials' range or fixes them.", "At a charge of −1 the defect can capture a hole from the valence-band top, which frees 1.90 eV. The atoms then move, by 7.9 amu^½ Å in mass-weighted distance, and give 1.24 eV to phonons, so the emission peaks at 0.66 eV. Of that relaxation, 0.03 eV is the correction for the cell's size, mostly for the ions' polarisation beyond it. The motion and its forces are only those within the cell. By the forces that set off that motion, the phonons' mean energy is 17 meV, and so the Huang–Rhys factor is 74. That makes the band 0.34 eV wide at half its height in the cold, and 0.61 eV at 300 K. The two states' parabolas cross 0.09 eV up, which is the classical barrier to capture without light. Any error in HSE06's gap passes into these energies. This capture is at the level (0/−1), 1.90 eV above the valence-band top and 0.18 eV below the conduction-band bottom. That isn't among the levels above, since the state at a charge of 0 misses being stable by 0.02 eV where it comes nearest. In that state, with one unpaired electron, it has 4 As at 2.40 Å, where Ga had 4 As at 2.46 Å. Stiff modes rule the phonons' mean energy, so the Huang–Rhys factor is a lower bound. In our tests in GaN, this method's emission peaks were 0.15 to 0.9 eV too low.", "With the Fermi level less than 0.53 eV above the valence-band top its energy is below zero, so it would form until it had pushed the Fermi level back.", "Another form of this crystal is 1 meV per atom lower, so this one may be unstable to a distortion that this supercell can't hold."], "on_the_method": {"known_error": "Twenty donors' levels were 0.15 eV from measured ones on average, but the seven deeper than 0.1 eV were 0.4 off and the worst 1.4; formation energies were 0.5 eV off for Schottky and Frenkel pairs, nearly all in halides, and a like calculation of neutral oxygen vacancies was 0.8 eV off."}}, "run_times": {"this_property": ["Our DFT code, r²SCAN single point (8 atoms, 75 k-points): 6 s on 4 vCPUs (AMD EPYC).", "Our DFT code, HSE06 single point with band energies (8 atoms, 75 k-points, bands at 3 k-points): 44 s on 16 vCPUs (AMD EPYC).", "Our DFT code, r²SCAN single point with band energies (8 atoms, 5×5×5 k-mesh, bands at 4 k-points): 7 s on 4 vCPUs (AMD EPYC).", "Our DFT code, r²SCAN DFPT Γ-point phonons, permittivity and Born charges with their ground state (8 atoms, 75 k-points, 7×7×7 k-mesh for the density and further k-points of its own for the field's response): 45 s on 16 vCPUs (AMD EPYC).", "pydefect, finite-size charge corrections, 11 runs: 2 to 3 s each on 4 vCPUs (AMD EPYC), summing to 25 s.", "Its runs, timed or not, include those on the perfect crystal, and any on an element, but not those behind its hull of competing phases."]}}